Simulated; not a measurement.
{"material": "amorphous SiO₂/largely crystalline HfO₂ with an oxide layer of Ce, at 3.6×10¹⁴ cations/cm²", "family": "thinner and thicker dipole layers between amorphous silica and largely crystalline hafnia", "design": {"dopant": "Ce", "codopant": null, "share": 50, "cations": 4}, "added_cations_1e14_per_cm2": {"Ce": 3.63}, "method": "Learned potentials made this structure. NEP89 quenched the two films, and PET-MAD relaxed them, and then, with every mass set to 25 u, melted the middle of the stack at 5000 K, held it at 3200 K for 4.5 ps, cooled it to 1400 K in 9 ps and then to 100 K, and relaxed it. r²SCAN at 500 eV (PAW, Γ point, dipole correction) then relaxed it for up to 12 steps, towards 0.12 eV/Å. Atoms tagged 0 stayed where the potentials put them, and those tagged 2 moved as one body. The undoped stacks' and crystalline oxides' values were calculated beforehand in the DFT code, with the same PAW files. A threshold shift is the vacuum step of a blank, which is the same stack with a layer of HfO₂, less this stack's. The blank's layer has as many cations as this one. What HSE06 adds to the blank is taken from a blank with eight. No cell was tested for whether bonds still join the silica to the hafnia.", "check_against_measurements": "At this dose the method failed its check. With La, Al and Y, mean shifts from the blank were 0.165 V off, where predicting no shift gives 0.166, though the three came out in the measured order. From the stack with no layer, which wasn't the check's zero, they were 0.05 V off. The measured values were interpolated or scaled from other doses, and the other elements and quantities are unchecked at this one. No measured shift was compared for Ce.", "limits": "There is no silicon channel, gate metal or fixed charge, and the layer was put at the interface by hand. The potentials have no explicit long-range electrostatics. PET-MAD's energies favour large dipoles more than r²SCAN's do, so it probably exaggerates differences between layers. The slab's free faces can set its gap. The melt's height is fixed by an assumed volume for each oxide, which the added thickness mostly repeats.", "note": "This is one small glass. Its step scatters from glass to glass by 0.6 to 1.2 V, depending on the layer, so only the mean of many is a prediction. A state's shares are as the DFT code divides it among the atoms, and another division would give other shares.", "zero_of_the_shifts": "The blank only adds HfO₂ to HfO₂, which should shift nothing, yet its vacuum step lies 0.21 ± 0.05 V from that of the stack with no layer, for an unknown cause. So the zero of these shifts is unsure by about that much, and those from the blank were mostly more negative than the measured ones.", "threshold_shift_of_all_cells_V": {"mean": -0.343, "standard_error": 0.061, "cells": 125, "mean_from_the_stack_with_no_layer": -0.133}, "r2SCAN": {"vacuum_step_hafnia_less_silica_eV": -0.479, "slab_gap_eV": 1.282, "highest_filled_state_shares": {"O": 0.95, "Si": 0.0, "Hf": 0.05, "Ce": 0.0}, "lowest_empty_state_shares": {"O": 0.03, "Si": 0.0, "Hf": 0.0, "Ce": 0.96}, "threshold_shift_V": -1.117, "largest_force_left_eV_per_angstrom": 0.47, "dopants": {"Ce": {"effective_coordination_number": 5.47, "oxygen_bond_angstrom": 2.262, "share_of_its_oxygens_on_Si": 0.52, "share_of_its_oxygens_on_Hf": 0.67}}, "Si_O_Si_bridges": 42, "oxygens_on_one_Si": 13, "O_O_bonds": 0}, "structure_from_the_learned_potentials": {"cell_angstrom": [10.5, 10.5, 28.0], "elements": "O O Si O O O O O O Si Si O Si Si Si O O O Si O O O Si O O O Si Si O O Si O O O Si O Si O O Si O O O O O Si O Si O Si Si O O Si Si Si O O O O O Si O O O O Si Si O O O O Hf O O Hf Hf O O Hf O O O Hf O O O O O O O O O Hf O O O Hf Hf O O Hf O Hf O O Hf O Hf O Hf O O O Hf O Hf Hf O O O O O Hf Hf O Hf Hf Hf Hf O O O O O O Hf O O O O Hf O O O O Ce O Ce O Ce O O O Ce O", "tags": "011110111000001011111011111000010110111000100010011000110110111011010101211221211111222112112222112221111222212121111222221121121111112211222222111111111111", "positions_angstrom": [[4.499, 5.243, 8.119], [2.132, 2.581, 9.657], [9.409, 7.04, 12.402], [5.621, 7.476, 17.94], [1.807, 7.238, 14.175], [5.368, 9.921, 7.948], [8.795, 3.636, 15.246], [10.43, 0.357, 11.181], [1.333, 9.73, 13.26], [0.792, 3.009, 8.769], [7.914, 2.068, 6.495], [8.447, 5.785, 8.628], [2.76, 0.124, 5.754], [0.438, 2.083, 5.984], [7.736, 6.311, 9.988], [2.792, 8.955, 5.341], [10.282, 8.251, 11.758], [7.135, 5.392, 13.764], [1.354, 5.729, 13.804], [8.761, 6.115, 11.227], [3.316, 0.602, 12.474], [0.823, 3.657, 5.6], [3.817, 8.46, 10.737], [6.046, 1.133, 9.959], [7.401, 9.954, 11.768], [10.246, 5.966, 13.372], [3.601, 4.686, 12.358], [3.788, 9.513, 8.142], [1.086, 4.467, 8.05], [6.609, 2.054, 5.49], [2.963, 7.455, 6.172], [4.165, 7.056, 10.017], [4.731, 3.863, 5.864], [8.219, 1.866, 11.306], [4.758, 5.594, 9.695], [4.02, 1.155, 5.336], [5.909, 6.435, 13.615], [5.994, 3.065, 15.077], [5.186, 9.269, 10.964], [8.201, 5.135, 7.171], [9.337, 1.757, 5.742], [6.716, 5.608, 6.602], [10.441, 2.463, 12.66], [8.079, 3.522, 7.199], [2.84, 0.066, 7.374], [6.01, 0.874, 8.364], [7.337, 7.901, 10.074], [5.057, 2.26, 6.022], [9.622, 5.495, 6.401], [9.847, 1.913, 11.256], [6.883, 1.0, 11.445], [3.342, 8.028, 7.649], [1.396, 0.926, 5.294], [5.08, 5.308, 6.589], [2.44, 8.574, 13.526], [7.508, 2.62, 15.299], [7.493, 1.018, 7.685], [2.97, 8.168, 12.038], [5.872, 7.234, 15.024], [1.676, 6.366, 6.189], [6.338, 5.486, 10.045], [6.594, 8.602, 11.349], [10.111, 2.803, 9.885], [4.261, 6.503, 5.791], [3.197, 9.542, 9.669], [4.101, 2.297, 16.532], [0.707, 5.04, 6.538], [10.463, 9.752, 12.386], [0.707, 1.94, 7.566], [4.048, 4.563, 10.748], [5.08, 1.998, 7.635], [7.454, 2.452, 16.977], [9.053, 4.838, 21.167], [5.644, 10.326, 19.095], [7.702, 10.212, 16.853], [3.802, 2.251, 22.272], [7.302, 2.252, 22.274], [3.622, 3.152, 12.812], [5.551, 6.2, 22.647], [3.8, 6.217, 18.415], [2.086, 10.493, 19.061], [8.8, 8.184, 15.855], [8.766, 7.542, 18.583], [9.532, 9.152, 17.497], [0.298, 8.975, 20.891], [9.054, 3.396, 22.696], [3.801, 8.974, 20.888], [8.091, 1.286, 14.656], [5.584, 2.277, 18.641], [3.806, 6.252, 20.689], [9.171, 2.251, 18.78], [0.069, 0.316, 16.812], [7.296, 8.973, 20.889], [9.046, 10.087, 21.174], [7.3, 6.254, 20.689], [9.047, 0.952, 22.646], [10.026, 5.569, 16.802], [0.16, 6.418, 18.548], [5.549, 10.09, 21.177], [7.306, 3.724, 20.88], [2.051, 3.393, 22.69], [0.556, 1.335, 18.511], [2.302, 2.41, 18.317], [5.553, 3.632, 17.205], [9.017, 5.019, 19.088], [0.302, 6.254, 20.687], [5.554, 4.84, 21.165], [5.55, 0.955, 22.653], [0.298, 7.497, 22.277], [9.032, 10.261, 19.105], [3.8, 7.498, 22.277], [7.276, 5.081, 17.029], [9.046, 8.642, 22.701], [5.524, 5.028, 19.001], [9.085, 3.77, 17.471], [1.968, 5.439, 18.932], [7.149, 6.409, 18.608], [0.3, 2.251, 22.271], [2.049, 6.198, 22.643], [3.804, 3.722, 20.879], [2.05, 0.952, 22.644], [0.298, 1.003, 20.687], [8.407, 7.757, 13.441], [7.315, 0.916, 18.527], [7.296, 7.498, 22.278], [0.676, 8.125, 17.879], [2.344, 3.399, 16.457], [2.049, 10.085, 21.172], [7.856, 9.704, 14.793], [4.643, 8.483, 16.215], [1.585, 4.675, 14.98], [0.347, 2.92, 16.879], [4.221, 10.301, 16.839], [5.928, 10.022, 14.656], [3.807, 1.003, 20.69], [2.049, 8.641, 22.7], [3.895, 0.941, 18.446], [2.099, 1.904, 15.03], [7.297, 1.004, 20.69], [0.302, 3.723, 20.877], [5.547, 8.645, 22.706], [2.053, 4.837, 21.165], [9.05, 6.2, 22.645], [5.552, 3.398, 22.692], [3.537, 9.132, 14.537], [2.099, 5.284, 12.429], [3.648, 1.84, 11.01], [4.547, 5.652, 13.226], [0.045, 1.695, 14.7], [9.5, 10.211, 13.607], [4.383, 1.057, 14.438], [5.763, 1.527, 12.434], [6.132, 7.46, 12.369], [3.227, 7.453, 17.026], [8.521, 6.1, 15.188], [3.862, 4.77, 16.996]]}, "structure_after_r2SCAN": {"cell_angstrom": [10.5, 10.5, 28.0], "elements": "O O Si O O O O O O Si Si O Si Si Si O O O Si O O O Si O O O Si Si O O Si O O O Si O Si O O Si O O O O O Si O Si O Si Si O O Si Si Si O O O O O Si O O O O Si Si O O O O Hf O O Hf Hf O O Hf O O O Hf O O O O O O O O O Hf O O O Hf Hf O O Hf O Hf O O Hf O Hf O Hf O O O Hf O Hf Hf O O O O O Hf Hf O Hf Hf Hf Hf O O O O O O Hf O O O O Hf O O O O Ce O Ce O Ce O O O Ce O", "tags": "011110111000001011111011111000010110111000100010011000110110111011010101211221211111222112112222112221111222212121111222221121121111112211222222111111111111", "positions_angstrom": [[4.499, 5.243, 8.119], [2.089, 2.599, 9.672], [9.3, 7.175, 12.154], [5.526, 7.672, 17.704], [1.72, 7.384, 14.044], [5.368, 9.921, 7.948], [8.661, 3.793, 14.979], [10.337, 0.452, 10.977], [1.321, 9.833, 13.003], [0.792, 3.009, 8.769], [7.914, 2.068, 6.495], [8.447, 5.785, 8.628], [2.76, 0.124, 5.754], [0.438, 2.083, 5.984], [7.716, 6.304, 9.967], [2.792, 8.955, 5.341], [10.225, 8.37, 11.583], [6.987, 5.473, 13.563], [1.186, 5.916, 13.662], [8.826, 6.051, 11.116], [3.342, 0.589, 12.383], [0.823, 3.657, 5.6], [3.999, 8.513, 10.738], [6.012, 1.146, 9.946], [7.3, 10.086, 11.968], [10.07, 6.278, 13.314], [3.372, 4.725, 12.279], [3.788, 9.513, 8.142], [1.086, 4.467, 8.05], [6.609, 2.054, 5.49], [2.963, 7.455, 6.172], [4.24, 7.141, 9.922], [4.731, 3.863, 5.864], [8.123, 1.934, 11.221], [4.751, 5.647, 9.678], [4.02, 1.155, 5.336], [5.654, 6.392, 13.532], [5.834, 3.257, 14.841], [5.38, 9.284, 10.957], [8.201, 5.135, 7.171], [9.337, 1.757, 5.742], [6.716, 5.608, 6.602], [10.377, 2.57, 12.492], [8.079, 3.522, 7.199], [2.84, 0.066, 7.374], [6.01, 0.874, 8.364], [7.379, 7.887, 10.172], [5.057, 2.26, 6.022], [9.622, 5.495, 6.401], [9.742, 1.994, 11.122], [6.786, 1.081, 11.45], [3.342, 8.028, 7.649], [1.396, 0.926, 5.294], [5.08, 5.308, 6.589], [2.397, 8.681, 13.363], [7.351, 2.809, 14.996], [7.493, 1.018, 7.685], [3.024, 8.199, 11.954], [5.748, 7.235, 14.922], [1.676, 6.366, 6.189], [6.326, 5.475, 10.038], [6.717, 8.522, 11.578], [10.026, 2.878, 9.777], [4.261, 6.503, 5.791], [3.315, 9.61, 9.698], [3.942, 2.501, 16.337], [0.707, 5.04, 6.538], [10.434, 9.876, 12.195], [0.707, 1.94, 7.566], [3.967, 4.674, 10.729], [5.08, 1.998, 7.635], [7.324, 2.587, 16.668], [8.918, 5.02, 20.847], [5.501, 10.494, 18.767], [7.568, 10.373, 16.518], [3.666, 2.433, 21.952], [7.166, 2.434, 21.954], [3.321, 3.166, 12.65], [5.415, 6.382, 22.327], [3.656, 6.409, 18.125], [1.951, 10.662, 18.724], [8.726, 8.405, 15.353], [8.589, 7.696, 18.097], [9.38, 9.318, 17.102], [0.162, 9.156, 20.571], [8.919, 3.578, 22.376], [3.666, 9.156, 20.568], [7.913, 1.486, 14.303], [5.48, 2.457, 18.368], [3.67, 6.434, 20.369], [9.001, 2.408, 18.51], [-0.079, 0.509, 16.48], [7.16, 9.154, 20.569], [8.91, 10.268, 20.854], [7.164, 6.436, 20.369], [8.911, 1.134, 22.327], [9.865, 5.725, 16.488], [0.019, 6.601, 18.214], [5.414, 10.272, 20.857], [7.17, 3.905, 20.561], [1.915, 3.575, 22.37], [0.406, 1.492, 18.238], [2.143, 2.606, 18.112], [5.415, 3.814, 16.941], [8.878, 5.208, 18.776], [0.166, 6.436, 20.367], [5.418, 5.022, 20.846], [5.415, 1.137, 22.333], [0.163, 7.679, 21.957], [8.931, 10.408, 18.754], [3.664, 7.68, 21.957], [7.14, 5.216, 16.757], [8.91, 8.824, 22.381], [5.379, 5.199, 18.693], [8.932, 3.909, 17.201], [1.813, 5.605, 18.566], [7.01, 6.553, 18.334], [0.164, 2.432, 21.951], [1.914, 6.38, 22.323], [3.668, 3.904, 20.559], [1.914, 1.133, 22.324], [0.162, 1.185, 20.368], [8.029, 7.96, 12.836], [7.181, 1.067, 18.211], [7.161, 7.68, 21.958], [0.525, 8.295, 17.519], [2.202, 3.61, 16.275], [1.914, 10.267, 20.852], [7.708, 9.944, 14.412], [4.635, 8.675, 16.029], [1.389, 4.827, 14.803], [0.201, 3.09, 16.659], [4.136, 10.543, 16.531], [5.772, 10.059, 14.467], [3.672, 1.185, 20.37], [1.914, 8.823, 22.38], [3.757, 1.152, 18.17], [1.964, 2.062, 14.884], [7.162, 1.186, 20.37], [0.166, 3.905, 20.557], [5.411, 8.826, 22.386], [1.918, 5.019, 20.846], [8.914, 6.382, 22.325], [5.417, 3.58, 22.372], [3.421, 9.269, 14.42], [1.894, 5.41, 12.281], [3.651, 1.86, 10.919], [4.276, 5.542, 13.358], [-0.075, 1.86, 14.523], [9.512, 10.369, 13.431], [4.19, 1.139, 14.334], [5.664, 1.719, 12.371], [5.728, 7.385, 12.265], [3.141, 7.71, 16.804], [8.297, 6.264, 15.009], [3.734, 4.974, 16.704]]}, "run_times": ["melt and quench of 2 cells with the learned potential PET-MAD, 64 runs (156 atoms): 2,606 to 5,207 s each on 4 vCPUs (AMD EPYC, Intel Xeon).", "r²SCAN relaxation, 128 runs (156 atoms): 310 to 4,120 s each on 16 vCPUs (AMD EPYC, Intel Xeon).", "HSE06 single point, 4 runs (156 atoms): 414 to 1,351 s each on 16 vCPUs (AMD EPYC)."]}